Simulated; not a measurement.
{"property": "the formation energy and dipole of a step, from a vicinal face", "crystal": "NiAl, in the B2 structure", "terrace": "(110)", "step": "the step along [1-10]", "vicinal_face": "(2 2 -1)", "PBEsol_sizes_ang": {"terraces' width": 5.73, "step's period": 4.05, "step's height": 2.02}, "series": ["The step along [1-10] on NiAl(110), by the terraces' width", "The step along [1-10] between (110) terraces, on the (2 2 -1) faces of B2 crystals, by the crystal"], "method": "Plane-wave PAW DFT in VASP 6.6.1, in r²SCAN+rVV10, PBEsol, RPBE and LDA, with the datasets Al and Ni (made for PBE), a cutoff of 400 eV and 0.3 eV of first-order Methfessel–Paxton smearing, from which the energies are extrapolated to none. In rVV10, b is 11.95. PBEsol relaxed the atoms, keeping their symmetry, until no force passed 0.008 eV/Å, with rough real-space projectors and 32 k-points in the whole zone. Each method's energy is a single point on that structure, stretched to the method's own bulk lattice, on 171 k-points in PBEsol and as dense a mesh in the others. Each slab's energy includes a small correction for the truncation of its Ewald sum. The runs have no spin. There is no spin–orbit, zero-point or thermal term. No reconstruction was tried, though some real faces and edges have one.", "definitions": "A vicinal face is a regular staircase of terraces and steps, each one layer high. The step's energy is the face's energy less that of its terraces, for each period or length of step, so it includes the steps' interaction at this spacing. The terraces' part is read from a straight line through the energies of relaxed flat slabs of 4 to 13 layers, whose single points have 924 k-points, at as many Ni atoms for the area projected on the terrace. That fit, and the mean that gives the terrace's work function, weight the thicker slabs more. The edge can end at different rows of atoms, and 2 such endings are given, from the lowest in PBEsol up. No edge with partly filled rows or swapped atoms was tried. An edge with more or less Al has an energy that depends on the chemical potentials. It's given midway between the limits that the pure elements set at 0 K, and at each limit, though other compounds may narrow that range. The dipole is the fall in the work function from the flat terrace's, times the face's area for each period of step and the vacuum's permittivity, and is positive with its positive end outward. Each slab was cut from the bulk crystal with a centre of inversion, so that its two faces are alike, and no atom is held. Lengths are in Å, and atoms are listed from the outermost in. Neighbours are those within 2.98 Å as cut. An atom's move and the mean change in its distances to them are from the slab as cut. Its d centre is the mean energy of its filled d states, relative to the Fermi level.", "known_errors": "This method missed our check against 13 measured step energies, some of which are free energies at high temperature. r²SCAN+rVV10's median error was 17% (PBEsol 11%, LDA 14%, RPBE 41%), within our mark of 20%, but only 61% of clearly different pairs came in the right order, where we asked for 80%. Its eight values on Cu, Ag, Pt and Pb were all within 20%, and two on TiN(100) within 31%. On Nb(110) it was five times the measured value, whose surface probably held oxygen. Its dipoles were 28% under the measured one on Cu(111), and 76% under on Pt(111). In PBEsol tests, steps' energies on Cu(111), Cu(100), Ru(0001), Mo(110) and Ir(111) stayed within ±1.5% in slabs 16 to 24 Å thick. Al's were up to 17% higher at 18 Å than at 24 Å with a denser k-mesh and wider smearing, and their dipoles were up to 3.5 times as large, or of the other sign. From 24 to 36 Å, four of Al's then stayed within ±3%, though their dipoles still moved by 10 to 28%. One on Ir(110) varied by ±9% from 18 to 30 Å, one on Pb(100) by ±10% from 18 to 24 Å, and one on Pb(111) by ±13% from 18 to 36 Å. On wide terraces of Cu and Ag, a k-mesh 1.7 times as dense each way moved them by 1 to 3%. Relaxing in each method moved those on Cu, Ru, Mo and TiN(100) by at most 0.5%. None of 13 steps found a lower structure when shaken in a cell twice as long.", "endings": [{"ending": "the first, in which the atom with fewest neighbours is Al, with 7, and each period has 0.5 more Al atoms than the crystal and its terraces would have", "step_energy_meV_per_period": {"r²SCAN+rVV10": 521, "PBEsol": 501, "RPBE": 502, "LDA": 478}, "step_energy_meV_per_ang": {"r²SCAN+rVV10": 129.1, "PBEsol": 123.8, "RPBE": 121.6, "LDA": 119.2}, "agreement": "The methods agree on its sign, and their range is 9% of their mean.", "step_energy_at_the_Ni-rich_limit_meV_per_period": {"r²SCAN+rVV10": 866, "PBEsol": 841, "RPBE": 824, "LDA": 833}, "step_energy_at_the_Al-rich_limit_meV_per_period": {"r²SCAN+rVV10": 177, "PBEsol": 162, "RPBE": 179, "LDA": 123}, "changes_in_PBEsol's_energy_per_period_in_numerical_checks": {"a slab about 13 Å thick in place of 18": "-22 meV (4%)", "a k-mesh about 1.25 times as coarse each way": "-1 meV (0%)", "the two flat slabs of the nearest thicknesses in place of the line through all": "-4 meV (1%)"}, "trial_with_spin": "In r²SCAN+rVV10, on the relaxation's k-mesh and begun with 1 μB on each transition-metal atom, the thinner slab kept no moment over 0.05 μB.", "vicinal_face's_surface_energy_J_per_m2": {"r²SCAN+rVV10": 2.24, "PBEsol": 2.036, "RPBE": 1.673, "LDA": 2.098}, "vicinal_face's_work_function_eV": {"PBEsol": 4.5, "RPBE": 4.36, "LDA": 4.63}, "step_dipole_debye_per_period": {"PBEsol": 0.217, "RPBE": 0.183, "LDA": 0.227}, "left_out": "That work function and the dipole aren't given in r²SCAN+rVV10, where the runs met their tolerance on the energy before the densities had settled enough for those.", "change_in_PBEsol's_dipole_on_the_thinner_slab": "-0.014 debye (6%)", "in_PBEsol": {"missing_neighbours_per_period_beyond_the_terraces'": 4.0, "fall_in_the_step's_energy_by_relaxation_meV_per_period": 20, "slab": {"face": "(2 2 -1)", "atoms": {"Al": 18, "Ni": 17}, "thickness_in_the_terrace's_layers": 8.5, "cell_ang": [[4.049, 0.0, 0.0], [2.024, 6.073, 0.0], [0.0, 0.0, 28.2]], "upper_face's_atoms_that_lack_neighbours": ["Al at 4.05 4.69 22.10; 7 neighbours; moved by +0.00 -0.04 -0.11; bonds -1.4%", "Ni at 2.02 3.34 21.58; 9 neighbours; moved by +0.00 -0.03 -0.16; bonds -1.9%; d centre -2.01 eV", "Al at 4.05 1.98 21.37; 10 neighbours; moved by +0.00 -0.05 +0.12; bonds +1.0%", "Ni at 2.02 0.72 20.74; 11 neighbours; moved by +0.00 +0.04 -0.04; bonds -0.9%; d centre -2.21 eV", "Al at 2.02 5.42 20.37; 13 neighbours; moved by +0.00 +0.03 +0.07; bonds -0.2%"]}}}, {"ending": "the second, in which the atom with fewest neighbours is Ni, with 7, and each period has 0.5 fewer Al atoms than the crystal and its terraces would have", "step_energy_meV_per_period": {"r²SCAN+rVV10": 1009, "PBEsol": 937, "RPBE": 736, "LDA": 991}, "step_energy_meV_per_ang": {"r²SCAN+rVV10": 249.6, "PBEsol": 231.4, "RPBE": 178.5, "LDA": 247.1}, "agreement": "The methods agree on its sign, and their range is 30% of their mean.", "step_energy_at_the_Ni-rich_limit_meV_per_period": {"r²SCAN+rVV10": 664, "PBEsol": 597, "RPBE": 414, "LDA": 637}, "step_energy_at_the_Al-rich_limit_meV_per_period": {"r²SCAN+rVV10": 1353, "PBEsol": 1277, "RPBE": 1058, "LDA": 1346}, "changes_in_PBEsol's_energy_per_period_in_numerical_checks": {"a slab about 13 Å thick in place of 18": "-3 meV (0%)", "a k-mesh about 1.25 times as coarse each way": "-1 meV (0%)", "the two flat slabs of the nearest thicknesses in place of the line through all": "+0 meV (0%)"}, "trial_with_spin": "In r²SCAN+rVV10, on the relaxation's k-mesh and begun with 1 μB on each transition-metal atom, the thinner slab kept no moment over 0.05 μB.", "vicinal_face's_surface_energy_J_per_m2": {"r²SCAN+rVV10": 2.559, "PBEsol": 2.32, "RPBE": 1.82, "LDA": 2.439}, "vicinal_face's_work_function_eV": {"r²SCAN+rVV10": 4.74, "PBEsol": 4.68, "RPBE": 4.47, "LDA": 4.87}, "step_dipole_debye_per_period": {"r²SCAN+rVV10": 0.111, "PBEsol": 0.097, "RPBE": 0.106, "LDA": 0.073}, "change_in_PBEsol's_dipole_on_the_thinner_slab": "+0.015 debye (15%)", "in_PBEsol": {"missing_neighbours_per_period_beyond_the_terraces'": 4.0, "fall_in_the_step's_energy_by_relaxation_meV_per_period": 200, "slab": {"face": "(2 2 -1)", "atoms": {"Ni": 18, "Al": 17}, "thickness_in_the_terrace's_layers": 9.0, "cell_ang": [[4.049, 0.0, 0.0], [2.024, 6.073, 0.0], [0.0, 0.0, 28.2]], "upper_face's_atoms_that_lack_neighbours": ["Ni at 2.02 4.62 21.94; 7 neighbours; moved by +0.00 -0.10 -0.27; bonds -5.6%; d centre -1.57 eV", "Al at 4.05 3.38 21.77; 9 neighbours; moved by +0.00 +0.01 +0.04; bonds -0.1%", "Ni at 2.02 2.10 21.15; 10 neighbours; moved by +0.00 +0.08 -0.11; bonds -2.3%; d centre -1.93 eV", "Al at 4.05 0.71 20.90; 11 neighbours; moved by +0.00 +0.04 +0.12; bonds +0.7%", "Ni at 4.05 5.47 20.37; 13 neighbours; moved by +0.00 +0.07 +0.06; bonds -0.1%; d centre -2.09 eV"]}}}], "terrace's_surface_energy_J_per_m2": {"r²SCAN+rVV10": 2.014, "PBEsol": 1.813, "RPBE": 1.44, "LDA": 1.889}, "terrace's_work_function_eV": {"r²SCAN+rVV10": 4.91, "PBEsol": 4.83, "RPBE": 4.63, "LDA": 4.99}, "crystal's_formation_energy_eV_per_formula_unit": {"r²SCAN+rVV10": -1.38, "PBEsol": -1.36, "RPBE": -1.29, "LDA": -1.42}, "bulk_lattices_ang": {"r²SCAN+rVV10": {"a": 2.857}, "PBEsol": {"a": 2.863}, "RPBE": {"a": 2.916}, "LDA": {"a": 2.837}}, "run_times": ["r²SCAN+rVV10 fit of a bulk lattice, in VASP, 3 runs (1 to 2 atoms): 113 to 470 s each on 16 vCPUs (AMD EPYC).", "PBEsol fit of a bulk lattice, in VASP, 3 runs (1 to 2 atoms): 15 to 123 s each on 16 vCPUs (AMD EPYC).", "RPBE fit of a bulk lattice, in VASP, 3 runs (1 to 2 atoms): 18 to 62 s each on 16 vCPUs (AMD EPYC, Intel Xeon).", "LDA fit of a bulk lattice, in VASP, 3 runs (1 to 2 atoms): 18 to 122 s each on 16 vCPUs (AMD EPYC).", "PBEsol relaxation of a slab, in VASP, 2 runs (35 atoms): 185 to 327 s each on 32 vCPUs (AMD EPYC).", "r²SCAN+rVV10 single point of a slab, in VASP, 2 runs (35 atoms): 1,460 to 1,834 s each on 32 vCPUs (AMD EPYC).", "PBEsol relaxation of a slab, in VASP, 12 runs (8 to 26 atoms): 161 to 1,260 s each on 16 vCPUs (AMD EPYC, Intel Xeon).", "r²SCAN+rVV10 single point of a slab, in VASP, 13 runs (8 to 26 atoms): 464 to 7,046 s each on 16 vCPUs (AMD EPYC, Intel Xeon).", "PBEsol single point of a slab, in VASP, 4 runs (35 atoms): 311 to 743 s each on 32 vCPUs (AMD EPYC).", "PBEsol single point of a slab, in VASP, 12 runs (8 to 26 atoms): 164 to 2,080 s each on 16 vCPUs (AMD EPYC).", "RPBE single point of a slab, in VASP, 2 runs (35 atoms): 569 to 659 s each on 32 vCPUs (AMD EPYC).", "RPBE single point of a slab, in VASP, 10 runs (8 to 26 atoms): 208 to 2,611 s each on 16 vCPUs (AMD EPYC).", "LDA single point of a slab, in VASP, 2 runs (35 atoms): 461 to 579 s each on 32 vCPUs (AMD EPYC).", "LDA single point of a slab, in VASP, 10 runs (8 to 26 atoms): 182 to 2,411 s each on 16 vCPUs (AMD EPYC, Intel Xeon)."]}